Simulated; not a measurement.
{"conductor": "W (bcc)", "boundary": "Σ33 (714)[11-2] symmetric tilt boundary", "disorientation_deg": 33.6, "series": ["The resistance of grain boundaries in W (bcc): symmetric tilt about [11-2]", "The resistance of the Σ33 (714)[11-2] symmetric tilt boundary in cubic conductors"], "method": "Landauer transmission at zero bias between two semi-infinite perfect crystals, from plane-wave PAW DFT in our DFT code, in r²SCAN, PBEsol, LAK (the meta-GGA of Lebeda, Aschebrock and Kümmel) and PBEsol+SOC (with spin–orbit coupling), all on one structure. The junction's potential comes from a slab of 126 atoms, with about 15 Å or more of each crystal, k-points that span 38 Å or more, a Gaussian smearing of 0.1 eV and no search for lower electronic states. Each crystal's potential comes from a bulk run of its own. The plane waves fade out smoothly around 330 eV in r²SCAN, 330 eV in PBEsol, 570 eV in LAK and 330 eV in PBEsol+SOC. The conductance per area, G, is averaged over the electrons' energies at 300 K, with the atoms at rest, and is summed over 961 inequivalent k-points in r²SCAN, which the program refined. With G₁ and G₂ the perfect crystals' ballistic conductances, the specific resistance is 1/G − (1/G₁ + 1/G₂)/2, a formula that takes the arriving electrons' directions to be randomised. 1 fΩ m² is 10⁻¹⁵ Ω m². In r²SCAN, PBEsol, LAK and PBEsol+SOC we left out the program's second self-consistent run, at 300 K and on refined k-points.", "structure_found_by": "The clean boundary is flat, ordered and at 0 K. 3,953 trials on interatomic potentials, ranked by the learned potential PET-MAD, proposed its forms. r²SCAN relaxed the best in a periodic bicrystal, whose boundaries are about 13 Å apart, and this is the lowest that ended soundly, or the simplest that ties with it. It was then set between two perfect crystals at r²SCAN's lattice, which were held at the offset of that bicrystal's grains, and r²SCAN relaxed the 20 Å between them again, in a slab with about 7 Å or more of each.", "tests": "On 15 ordered grain boundaries in 11 conductors, 25 Å of each crystal in the slab changed the resistance by at most 0.5%. Relaxing a region about 10 Å thicker around each of those boundaries changed its resistance by at most 2%. As a second code, SIESTA with TBtrans repeated 200 of our smaller ordered boundaries in PBEsol, on the same structures and by the same formula. Of those, 95 had a guest, and 183 were drawn at random. It gave no result on 2 more. Our DFT code's whole resistance differed from SIESTA's by a median 1.3%, and by at most 20%.", "lab_check": "This method missed its lab check. As a share of what measured polycrystals show for each boundary crossed, which is itself uncertain by up to twofold, the median resistance of clean coincidence boundaries was about 90% in Al, 20% in Cu and 20% in Ni. Against less certain measurements it was about 50% in Au and 80% in Mo. Aluminium's coherent twin resisted 9 times as much as in its one measurement, in each of two programs. Earlier studies by this method missed too, as real boundaries in bulk metals resisted more than the calculated ones.", "results": {"r²SCAN": {"specific_resistance_fOhm_m2": 1.38, "conductance_per_fOhm_m2": 0.3898, "perfect_crystal's_ballistic_conductance_per_fOhm_m2": 0.842, "percent_of_channels_reflected": 53.7, "program's_estimate_of_the_k_sum's_error_in_the_conductance_percent": 0.7}, "PBEsol": {"specific_resistance_fOhm_m2": 1.24, "conductance_per_fOhm_m2": 0.4306, "perfect_crystal's_ballistic_conductance_per_fOhm_m2": 0.925, "percent_of_channels_reflected": 53.4, "program's_estimate_of_the_k_sum's_error_in_the_conductance_percent": 0.7}, "LAK": {"specific_resistance_fOhm_m2": 1.62, "conductance_per_fOhm_m2": 0.3363, "perfect_crystal's_ballistic_conductance_per_fOhm_m2": 0.737, "percent_of_channels_reflected": 54.3, "program's_estimate_of_the_k_sum's_error_in_the_conductance_percent": 0.7}, "PBEsol+SOC": {"specific_resistance_fOhm_m2": 1.52, "conductance_per_fOhm_m2": 0.3583, "perfect_crystal's_ballistic_conductance_per_fOhm_m2": 0.785, "percent_of_channels_reflected": 54.3, "program's_estimate_of_the_k_sum's_error_in_the_conductance_percent": 0.9}}, "range_across_methods_as_percent_of_their_mean": 26.1, "resistivity_that_one_such_boundary_across_a_line_every_10_nm_would_add_uOhm_cm": {"r²SCAN": 13.8, "PBEsol": 12.4, "LAK": 16.2, "PBEsol+SOC": 15.2}, "copper_calculated_likewise": {"boundary": "Σ5 (210)[001] symmetric tilt boundary", "specific_resistance_fOhm_m2": {"r²SCAN": 0.142, "PBEsol": 0.14, "LAK": 0.146}, "this_boundary's_over_that": {"r²SCAN": 9.7, "PBEsol": 8.9, "LAK": 11}}, "the_boundary": {"about": "In r²SCAN, for the clean boundary in the periodic bicrystal. A bond joins atoms within 3.83 Å. An atom is disturbed if its neighbours lie, as a root mean square, over a tenth of the shortest bond from their places in either grain.", "lattice_constants_A": [3.169, 3.169, 3.169], "energy_J_m2": 2.904, "excess_volume_A3_per_A2": 0.37, "repeat's_area_A2": 40.8, "the_boundary's_plane_is": "a glide plane", "disturbed_atoms_per_nm2": 34.3, "net_bonds_missing_per_nm2": 9.8, "shortest_distances_A": {"bicrystal": {"W–W": 2.46}, "bulk": {"W–W": 2.74}}}, "its_electrons": {"method": "r²SCAN", "percent_reflected_at_0.15_eV_below_the_Fermi_level_at_it_and_0.15_eV_above": [52, 54, 55], "least_and_most_Bader_charge_e": {"between_the_crystals": {"W": [-0.18, 0.09]}, "in_the_lower_crystal": {"W": 0.01}}}, "structure": {"repeat_in_the_plane_A": [[7.7624, 0.0, 0.0], [0.0, 5.2552, 0.0]], "lower_crystal": {"fills_the_heights_below_A": 3.306, "vectors_A": [[0.0, 5.2552, 0.0], [-7.7624, 0.0, 0.0], [1.2937, -2.3887, 0.3901]], "atoms_A": [["W", 1.941, 3.941, 6.622]]}, "atoms_between_A": [["W", 7.115, 2.033, 3.498], ["W", 0.647, 4.895, 3.889], ["W", 1.938, 2.504, 4.277], ["W", 3.231, 0.116, 4.67], ["W", 4.525, 2.983, 5.061], ["W", 5.82, 0.595, 5.449], ["W", 7.112, 3.463, 5.847], ["W", 0.641, 1.076, 6.226], ["W", 1.939, 3.943, 6.622], ["W", 3.233, 1.55, 7.01], ["W", 4.524, 4.424, 7.397], ["W", 5.818, 2.04, 7.799], ["W", 7.105, 4.903, 8.18], ["W", 0.638, 2.511, 8.571], ["W", 1.928, 0.121, 8.953], ["W", 3.233, 2.96, 9.33], ["W", 4.535, 0.613, 9.761], ["W", 5.804, 3.489, 10.135], ["W", 7.123, 1.087, 10.509], ["W", 0.637, 3.977, 10.896], ["W", 1.934, 1.493, 11.353], ["W", 3.211, 4.307, 11.537], ["W", 4.515, 2.053, 12.175], ["W", 5.869, 5.07, 12.584], ["W", 7.169, 2.636, 12.682], ["W", 3.288, 0.008, 13.806], ["W", 1.988, 2.443, 13.904], ["W", 0.633, 4.68, 14.313], ["W", 7.092, 1.679, 14.951], ["W", 5.815, 4.121, 15.135], ["W", 4.519, 1.349, 15.592], ["W", 3.242, 3.715, 15.978], ["W", 1.922, 0.862, 16.353], ["W", 0.654, 3.24, 16.727], ["W", 7.114, 0.332, 17.157], ["W", 5.81, 2.749, 17.534], ["W", 4.519, 5.139, 17.917], ["W", 3.224, 2.275, 18.308], ["W", 1.937, 4.667, 18.689], ["W", 0.643, 1.796, 19.09], ["W", 7.114, 4.177, 19.477], ["W", 5.82, 1.315, 19.865], ["W", 4.522, 3.703, 20.261], ["W", 3.231, 0.835, 20.641], ["W", 1.938, 3.223, 21.038], ["W", 0.643, 0.356, 21.426], ["W", 7.112, 2.743, 21.817], ["W", 5.819, 5.132, 22.21], ["W", 4.528, 2.268, 22.599], ["W", 3.233, 4.661, 22.99]], "upper_crystal": {"fills_the_heights_above_A": 23.181, "vectors_A": [[0.0, -5.2552, 0.0], [7.7624, 0.0, 0.0], [-1.2937, 2.3887, 0.3901]], "atoms_A": [["W", 5.822, 1.314, 19.866]]}}, "run_times": ["r²SCAN relaxation between two leads, in our DFT code (86 atoms): 220 s on 32 vCPUs (AMD EPYC 9755).", "r²SCAN transmission in our DFT code (126 atoms): 3,170 s on 32 vCPUs (AMD EPYC 9755).", "PBEsol transmission in our DFT code (126 atoms): 2,627 s on 32 vCPUs (Intel Xeon).", "LAK transmission in our DFT code (126 atoms): 2,301 s on 32 vCPUs (Intel Xeon).", "PBEsol+SOC transmission in our DFT code (126 atoms): 660 s on one H100."]}